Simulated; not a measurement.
{"material": "amorphous SiO₂/largely crystalline HfO₂ with an oxide layer of 75% Ra and 25% Y", "family": "dipole layers between amorphous silica and largely crystalline hafnia", "design": {"dopant": "Ra", "codopant": "Y", "share": 25}, "added_cations_1e14_per_cm2": {"Ra": 5.44, "Y": 1.81}, "method": "Learned potentials made this structure. NEP89 quenched the two films, and PET-MAD relaxed them, and then, with every mass set to 25 u, melted the middle of the stack at 5000 K, held it at 3200 K for 4.5 ps, cooled it to 1400 K in 9 ps and then to 100 K, and relaxed it. r²SCAN in our DFT code at 500 eV (PAW, Γ point, dipole correction) then relaxed it for up to 12 steps, towards 0.12 eV/Å. Atoms tagged 0 stayed where the potentials put them, and those tagged 2 moved as one body. The undoped stacks' and crystalline oxides' values were calculated beforehand in our DFT code, with the same PAW files. A threshold shift is the vacuum step of a blank, which is the same stack with a layer of HfO₂, less this stack's.", "check_against_measurements": {"summary": "This method missed its check against measured shifts twice. At first, against the stack with no layer, only three of La, Al, Y, Mg and Sc had the right sign, where four were asked. The blank was brought in after that, and Ti, Ta, Sr and three lanthanides were tried, the last with Y standing in for them in the melt. Differences between layers were then 0.32 V off (root mean square), where 0.25 was allowed and predicting no change gives 0.44. Against the blank, ten of the 11 shifts were too negative, and two of the three measured as positive weren't reproduced. The most negative shift was about twice the largest reported for it, and for the four new elements with negative measured shifts, differences were no better than predicting none. So the check supports a large change's direction, and not its size. Most measured doses are unknown, and two values are inferred from abstracts. The other elements, and the gap, thickness and energy, are unchecked.", "properties": {"threshold shift": {"bar": "missed, with differences between layers 0.32 V off, where 0.25 was allowed and predicting no change gives 0.44, and two of three measured positive shifts not reproduced", "least_change_taken_as_resolved": "0.75 V"}}}, "limits": "There is no silicon channel, gate metal or fixed charge, and the layer was put at the interface by hand. The potentials have no explicit long-range electrostatics. PET-MAD's energies favour large dipoles more than r²SCAN's do, so it probably exaggerates differences between layers. The slab's free faces can set its gap. The melt's height is fixed by an assumed volume for each oxide, which the added thickness mostly repeats.", "zero_of_the_shifts": "The blank only adds HfO₂ to HfO₂, which should shift nothing, yet its vacuum step lies 0.26 ± 0.05 V from that of the stack with no layer, for an unknown cause. So the zero of these shifts is unsure by about that much, and those from the blank were mostly more negative than the measured ones.", "cells": 128, "threshold_shift_V": {"mean": -0.952, "standard_error": 0.089}, "added_thickness_angstrom": {"mean": 3.462, "standard_error": 0.025}, "slab_gap_r2SCAN_plus_HSE06_opening_eV": {"mean": 4.533, "standard_error": 0.049}, "energy_per_cation_from_crystalline_oxide_eV": {"mean": -0.994, "standard_error": 0.032}, "single_cells_shifts_V": [-0.9, -1.49, -0.54, -3.09, -2.15, -0.06, 0.39, -1.6, 0.13, 1.04, -0.34, -2.73, -0.92, -2.24, -0.65, -1.29, -1.91, -0.62, -1.3, -0.46, -1.63, -0.48, 1.84, -0.7, 0.21, -0.19, -1.04, -1.55, -3.28, -2.11, -2.03, -1.57, -1.73, -0.65, -1.71, -1.49, -1.45, -0.28, -1.93, -1.12, -1.07, -0.36, -0.79, -1.18, 1.22, 0.45, -0.02, -1.04, 0.08, -1.8, -2.1, -0.58, -2.21, -0.85, -1.1, 0.16, -1.36, -0.45, -0.04, -0.5, 0.3, -0.17, -0.1, -0.91, -0.94, -0.39, -0.99, -1.18, -1.45, -0.84, -1.2, 0.65, -0.89, -0.54, 0.11, -1.95, -0.54, -2.67, -1.72, -0.72, -1.48, -0.89, -1.94, -1.38, -0.41, -1.78, -0.35, 0.15, -2.19, -2.09, -0.14, -3.35, -2.01, -0.37, -1.48, -0.12, -1.59, -0.95, -2.21, -2.27, -2.26, -0.94, 1.0, -2.52, 0.44, -1.41, -1.11, -4.19, -0.77, -1.8, -0.56, -0.06, -0.01, -0.54, -1.05, -0.79, 1.09, -1.4, -0.16, 1.29, -0.29, -1.27, -1.04, -1.37, -0.03, -1.51, -0.4, -0.02], "report": "Means over 128 cells, each ± its standard error. Learned potentials melted, quenched and relaxed them, and r²SCAN relaxed their middles further.\nThreshold shift from the blank: −0.95 ± 0.09 V. Single cells scatter by 1.00 V, with quartiles of −1.57, −0.93 and −0.33 V.\nThat is a dipole of −0.35 ± 0.03 D for each added cation, counted positive where the hafnia's side is positive.\nFrom the stack with no layer, the shift would be −0.69 ± 0.09 V. The check against measurements didn't settle which zero is better.\nFormal ionic charges on the same atoms, with no electronic screening, would give −0.74 ± 0.34 V from the blank.\nIn 4 of the cells, HSE06 at fixed atoms moves the shift by −0.03 ± 0.03 V. That isn't included.\nNo measured shift was compared for Ra.\nMeasured with Y alone, in other stacks: −0.14 V for 0.1 nm of its oxide, and −0.22 V for 0.7 nm (Zheng et al., IEEE Transactions on Electron Devices, 2022).\nRa: effective coordination number 5.9, with Ra–O bonds of 2.80 Å. Of its oxygens, 37% also bind Si and 68% Hf. Its depths have a standard deviation of 2.2 Å.\nY: effective coordination number 4.8, with Y–O bonds of 2.23 Å. Of its oxygens, 53% also bind Si and 48% Hf. Its depths have a standard deviation of 2.3 Å.\nAgainst the stack with no layer, Si–O–Si bridges change by −0.8 ± 0.1 a cell, and oxygens on just one Si by +1.7 ± 0.3. Against the blank, whose HfO₂ itself opens about two bridges, they change by +1.2 ± 0.1 and −2.4 ± 0.3.\nThickness added to the stack with no layer: +3.46 ± 0.02 Å. The melt was held 3.29 Å taller, by an assumed 45.3 Å³ for each added cation with its oxygen, so this thickness mostly repeats an input.\nGap of the whole slab: 4.53 ± 0.05 eV, against 5.09 in the blank. It is r²SCAN's mean of 3.58 eV, plus the 0.95 eV that HSE06 adds in 4 of the cells.\nIn r²SCAN the highest filled state lies 93% on O, with 21% in the two unmelted outer layers. In r²SCAN the lowest empty state lies 56% on O, 23% on Hf, 9% on Ra, 9% on Si, with 42% in the two unmelted outer layers. A state's shares are as our DFT code divides it among the atoms, and another division would give other shares.\nEnergy to take in a cation from RaO (space group 225, relaxed in r²SCAN in VASP) and Y₂O₃ (space group 206, relaxed in r²SCAN in VASP): −0.99 ± 0.03 eV. It includes what the fast quench leaves in the glass.\nr²SCAN's root mean square force on the melted atoms was 0.47 eV/Å before it relaxed them. The largest force left in a cell has a median of 0.10 eV/Å, and is at most 1.44.", "run_times": ["melt and quench of 2 cells with the learned potential PET-MAD, 64 runs (161 atoms): 4,298 to 8,013 s each on 4 vCPUs (AMD EPYC).", "r²SCAN relaxation in our DFT code, 128 runs (161 atoms): 317 to 2,439 s each on 16 vCPUs (AMD EPYC, Intel Xeon).", "HSE06 single point in our DFT code, 4 runs (161 atoms): 705 to 939 s each on 16 vCPUs (AMD EPYC, Intel Xeon)."]}